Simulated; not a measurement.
{"formula": "Zr5CrSb2", "space_group": "I4/mcm", "property": "relaxed structure and formation energy", "method": {"name": "r²SCAN", "program": "dft", "known_error": "On magnetic metals in our tests, it missed measured formation enthalpies by 0.08 eV per atom and volumes by 2% on average. Its competing phases and elements may have used any of our builds. Put on one zero, their energies agreed within 0.13 meV per atom in nine of ten, but about one magnetic run in fifty ended in another state."}, "notes": ["A learned potential took the relaxation's first steps, and DFT finished it. No distortion of lower symmetry was looked for, except any that an order of spins or orbitals brings, so the crystal may be unstable against one.", "The values with spin–orbit coupling rest on a further run, with no atom moved and the spins started along c. All the others leave it out.", "The hull is built from a list of measured and predicted phases of these elements, in the same method. Most of those were relaxed by a learned potential and then loosely by DFT, which in a few left the potential's cell as it was.", "In our tests the cohesive energies of 22 transition metals missed by 0.4 eV per atom on average, and a compound carries its elements' errors in proportion.", "The states at the Fermi level are averaged over about 0.1 eV.", "A label such as Zr1 counts that element's sites, in the structure's order.", "Our list of phases has no other structure of this formula, so none was compared.", "The relaxed crystal is itself among the listed phases, one from the Materials Project.", "r²SCAN puts the magnetic metals Cr, Fe and Co too low in energy beside many of their compounds, so one that has been made can seem unstable, most of all where that element is among its competing phases. In our tests, the formation energies of CoSb, Co₂P, Zr₂Co, HfCo₂, FeGe, FeSi and Cr₃Si lay about 0.1 to 0.2 eV per atom above measured ones, but those of Pt's alloys with Cr or Fe (CrPt₃, FePt, FePt₃ and Fe₃Pt) lay about as far below.", "r²SCAN can give a metal moments that are too large, or that the real one lacks, and can choose the wrong order."], "values": {"formation_energy_eV_per_atom": -0.535, "energy_above_hull_meV_per_atom": 33, "cohesive_energy_eV_per_atom": 5.16, "band_gap_eV": 0.0, "states_at_fermi_level_per_eV_per_atom": 0.75, "unenhanced_sommerfeld_coefficient_mJ_per_K2_per_mol_of_atoms": 1.77, "density_g_per_cm3": 7.21, "volume_Å3_per_atom": 21.65, "magnetic_order": "antiferromagnetic", "kind_of_order_is_decided_in_this_method": true, "net_moment_μB_per_formula_unit": 0.0, "formation_energy_with_spin_orbit_eV_per_atom": -0.535, "band_gap_with_spin_orbit_eV": 0.0, "states_at_fermi_level_with_spin_orbit_per_eV_per_atom": 0.75, "dimensions_of_bonding": 3, "is_polar": false, "nearest_neighbours_Å": {"Cr–Cr": 2.78, "Zr–Zr": 2.78, "Zr–Cr": 2.85, "Zr–Sb": 2.91}, "neighbours": {"Zr1": "10 Zr (2 at 2.78 and 8 at 3.63 Å) and 4 Sb at 2.91 Å", "Zr2": "2 Cr at 2.85 Å, 4 Sb (1 at 2.97, 1 at 3.02 and 2 at 3.27 Å) and 9 Zr at 3.26 to 3.63 Å", "Cr": "2 Cr at 2.78 Å and 8 Zr at 2.85 Å", "Sb": "10 Zr at 2.91 to 3.27 Å"}, "shortest_distances_of_other_pairs_Å": {"Sb–Sb": 3.93}, "lowest_mixture_of_other_formulas": [{"formula": "Zr3Sb", "space_group": "I-4", "share_of_atoms": 0.5, "formation_energy_eV_per_atom": -0.577, "structure_is_from": "the Materials Project"}, {"formula": "Zr2Sb", "space_group": "I4/mmm", "share_of_atoms": 0.375, "formation_energy_eV_per_atom": -0.745, "structure_is_from": "the Materials Project"}, {"formula": "Cr", "share_of_atoms": 0.125}], "energy_above_that_mixture_meV_per_atom": 33}, "structure": {"cell": {"a": 11.163, "c": 5.559}, "sites": [["Zr", "4b", 0, 0.5, 0.25], ["Zr", "16k", 0.0762, 0.2099, 0], ["Cr", "4a", 0, 0, 0.25], ["Sb", "8h", 0.1622, 0.6622, 0]], "relaxed_in": "r²SCAN", "before_relaxation": {"source": "a calculated one from the Materials Project", "space_group": "I4/mcm", "cell": {"a": 11.158, "c": 5.573}, "sites": [["Zr", "4b", 0, 0.5, 0.25], ["Zr", "16k", 0.0725, 0.2026, 0], ["Cr", "4a", 0, 0, 0.25], ["Sb", "8h", 0.1632, 0.6632, 0]]}}, "notes_on_the_results": {"notes": ["The formation energy is relative to ω-Zr (lower in r²SCAN than its usual form), antiferromagnetic bcc Cr and rhombohedral Sb."]}, "run_times": {"relaxation_and_ground_state": ["The learned potential PET-OMat, first guess at the structure, which DFT may not use (16 atoms): 10 s on 4 vCPUs (AMD EPYC).", "r²SCAN single point, 6 runs: from 14 s (16 atoms, 160 k-points, light settings) to 80 s (16 atoms, 320 k-points, spin-polarised) on 4 vCPUs, summing to 4.7 min.", "r²SCAN single point, 5 runs (spin-polarised): from 13 s (16 atoms, 160 k-points, light settings) to 37 s (32 atoms, 160 k-points) on 16 vCPUs (AMD EPYC), summing to 2.0 min.", "r²SCAN single point, 2 runs (32 atoms, spin-polarised, light settings): 4 s (80 k-points) and 5 s (96 k-points) on one H100 GPU.", "r²SCAN relaxation (16 atoms, 160 k-points, spin-polarised, 5 steps): 4 s on one H100 GPU.", "r²SCAN relaxation, 2 runs (spin-polarised): 4.7 min (16 atoms, 160 k-points, 6 steps) and 5.8 min (32 atoms, 72 k-points, 5 steps) on 4 vCPUs (Intel Xeon).", "r²SCAN relaxation (32 atoms, 80 k-points, spin-polarised, 5 steps): 73 s on 16 vCPUs (AMD EPYC).", "r²SCAN single point with band energies (16 atoms, 320 k-points, bands at 82 k-points, spin-polarised): 2.4 min on 16 vCPUs (Intel Xeon).", "r²SCAN single point with density of states (16 atoms, 81 k-points, 648-point k-mesh for the density of states, spin-polarised): 27 s on 16 vCPUs (AMD EPYC).", "r²SCAN+SOC single point with density of states (16 atoms, 81 k-points, 648-point k-mesh for the density of states): 7.0 min on 16 vCPUs (AMD EPYC).", "Together these used 4.5 vCPU-hours and 13 s of an H100."]}}